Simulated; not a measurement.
{"formula": "SrRu2O6", "space_group": "P6_3/mcm", "property": "electronic permittivity and Born charges", "method": {"name": "HSE06 perturbation theory, with the ions held, on the structure from r²SCAN, in its magnetic order", "program": "dft", "known_error": "In our tests of HSE06 on 15 magnetic insulators, beside four in which it gave no value or didn't finish, the electronic permittivity was typically 6% from the measured one, and no crystal's mean error was much over 10%, except in two compounds of Eu, whose values were 20 and 51% too high, but no tested crystal had a moment on a 4d or 5d metal."}, "notes": ["The indices and the reflectance, at normal incidence, hold well below the gap and above the vibrations, and the polarisability is by Clausius and Mossotti's relation. A single permittivity is a mean over directions, and the single index and the reflectance follow from the mean electronic permittivity. The principal indices are listed lowest first, and the birefringence is their spread.", "Tensors have x along a and y in the plane of a and b, and a Born tensor is that of the atom at its site's listed position, with a row for each direction of the field.", "The structure's stability wasn't tested in HSE06.", "The remaining notes are on the crystal's structure and ground state.", "r²SCAN can choose the wrong magnetic order, or give one to a crystal that really has none."], "caution": "Some of these results are doubtful; see the notes after them.", "values": {"electronic_permittivity": 6.31, "refractive_index": 2.51, "principal_refractive_indices": [1.832, 2.79, 2.79], "birefringence": 0.958, "reflectance_below_the_gap": 0.185, "electronic_polarisability_Å3_per_formula_unit": 19.0, "electronic_permittivity_tensor": [[7.79, 0, 0], [0, 7.79, 0], [0, 0, 3.36]], "born_charges_e": [{"site": "Sr", "mean": 2.78, "tensor": [[2.38, 0, 0], [0, 2.38, 0], [0, 0, 3.58]]}, {"site": "Ru", "mean": 6.36, "tensor": [[8.25, 0, 0], [0, 8.25, 0], [0, 0, 2.56]]}, {"site": "O", "mean": -2.58, "tensor": [[-1.4, 0, 0.43], [0, -4.9, 0], [0.59, 0, -1.45]]}]}, "structure": {"cell": {"a": 5.203, "c": 10.598}, "sites": [["Sr", "2a", 0, 0, 0.25], ["Ru", "4d", "1/3", "2/3", 0], ["O", "12k", 0.3779, 0, 0.0994]], "relaxed_in": "r²SCAN", "starting_structure": "a calculated one from the Open Quantum Materials Database"}, "ground_state": {"method": "r²SCAN", "program": "dft", "energy_above_hull_meV_per_atom": 0, "magnetic_order": "antiferromagnetic"}, "notes_on_the_results": {"notes": ["Where the gap without exact exchange is narrow or closed, as it is here, HSE06's electronic permittivity can be far off.", "The remaining notes are on the crystal's structure and ground state.", "Without a U, the gap in r²SCAN of a compound with moments on an open d shell can be several times too narrow.", "The ground state leaves out spin–orbit coupling, which is strong on Ru, and can change or remove the moments, and with them the order and any gap."]}, "run_times": {"this_property": ["HSE06 single point (18 atoms, 50 k-points, spin-polarised): 45 s on 16 vCPUs (AMD EPYC).", "HSE06 DFPT permittivity and Born charges with their ground state (18 atoms, 50 k-points, further k-points of its own for the field's response, spin-polarised): 4.2 min on 32 vCPUs (AMD EPYC).", "Together these used 2.4 vCPU-hours."]}}